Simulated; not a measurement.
{"formula": "Li4PaPu3S8", "space_group": "R-3m", "property": "magnetic ground state among collinear orders", "method": {"name": "r²SCAN", "program": "dft", "known_error": "On compounds of Ce, Yb and the actinides in our tests, it told rightly whether a magnet has a net moment or is an antiferromagnet in 29 of 41, and gave moments to 30 of 43 that have no magnetic order."}, "notes": ["The moments are spins alone, and a site's is that within a sphere whose radius is about 0.4 of its atom's shortest bond.", "A label such as S1 counts that element's sites, in the structure's order.", "The values with spin–orbit coupling rest on a further run, with no atom moved and the spins started along c. All the others leave it out. A small change in an actinide's spin doesn't show that the coupling matters little.", "The polarisation is averaged over about 0.1 eV.", "Few compounds of Pa have been made, so a missing competing phase is likelier than usual.", "A partly filled 5f shell has several states in r²SCAN, and a calculation can end in one that is up to 0.1 eV per atom above the lowest, with another gap and another ranking of the magnetic orders.", "The moments on protactinium and plutonium are the spins alone, without the orbital moment, which opposes the spin and is usually as large or larger. The real moments on protactinium and plutonium, and their order, may be quite different, or they may vanish. With five 5f electrons plutonium's real moment is about 1 μB at most, and with six it is zero, so a larger spin here doesn't mean a larger real moment.", "r²SCAN can give a metal moments that are too large, or that the real one lacks, and can choose the wrong order."], "caution": "Some of these results are doubtful; see the notes after them.", "values": {"magnetic_order": "ferromagnetic", "kind_of_order_is_decided_in_this_method": false, "net_moment_μB_per_formula_unit": 17.0, "magnetisation_T": 0.57, "site_moments_μB": {"Pa": 1.01, "Pu": 4.89, "S1": -0.05, "S2": -0.05}, "spin_polarisation_at_fermi_level_percent": 100, "whole_band_gap_of_the_insulating_spin_eV": 3.1, "with_spin_orbit": {"sizes_of_spin_moments_μB": {"Pa": 0.93, "Pu": 4.68}, "net_spin_moment_μB_per_formula_unit": 16.45}, "without_it_on_the_same_k_points": {"sizes_of_spin_moments_μB": {"Pa": 1.01, "Pu": 4.88}, "net_spin_moment_μB_per_formula_unit": 17.0}, "list_of_orders": [{"order": "parallel spins", "energy_meV_per_magnetic_atom": 0}, {"order": "spins opposed in none of the Pa–Pu pairs at 4.02 Å and half at 6.59 Å", "energy_meV_per_magnetic_atom": 2.3}, {"order": "spins opposed in none of the Pa–Pu pairs at 4.02 Å and all at 6.59 Å", "energy_meV_per_magnetic_atom": 4.2}, {"order": "Pa opposed to Pu (spins opposed in all of the Pa–Pu pairs at 4.02 Å and all at 6.59 Å)", "energy_meV_per_magnetic_atom": 24}]}, "structure": {"cell": {"a": 8.034, "c": 18.51}, "sites": [["Li", "3a", 0, 0, 0], ["Li", "9e", 0.5, 0, 0], ["Pa", "3b", 0, 0, 0.5], ["Pu", "9d", 0.5, 0, 0.5], ["S", "6c", 0, 0, 0.2513], ["S", "18h", 0.1626, 0.8374, 0.5843]], "relaxed_in": "r²SCAN", "starting_structure": "a calculated one from the Alexandria database"}, "ground_state": {"method": "r²SCAN", "program": "dft", "energy_above_hull_meV_per_atom": 33}, "notes_on_the_results": {"notes": ["By their coarse meshes of k-points, the list's energies can be several meV off.", "The magnetic order is undecided, since the lowest states are too close to rank with confidence. One of them has opposed spins and no net moment, and the values are for another.", "This is the lowest state found from 16 collinear starts. The list's distances and energies, per Pa or Pu atom, are from rougher runs with fewer k-points, on the structure relaxed from parallel spins. With the two compared states relaxed and with the full k-points, the best other state of short period (spins opposed in none of the pairs at 4.02 Å and all at 6.59 Å) lies 4.0 meV per Pa or Pu atom higher. An order that turns over less often, as with two layers up and two down, or unevenly, as with one spin in four, lies closer to parallel spins, at +2.2 meV per Pa or Pu atom with the full k-points, but isn't counted as the best other state. The list leaves out further states, from +25 up.", "It is a half-metal, with its gap in the minority spin. r²SCAN puts the filled 5f levels of protactinium and plutonium too high and the empty ones too low, which can close a gap, and then makes its magnetic order and spin polarisation unreliable."]}}